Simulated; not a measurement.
{"formula": "Ca3Cu2Zn2Bi4", "space_group": "P-3m1", "property": "electric field gradients and quadrupole couplings", "method": {"name": "r²SCAN+rVV10", "program": "dft", "known_error": "In our tests on 74 crystals, 83 quadrupole couplings of various elements lay typically 10% from the measured ones, and within 25% four times in five, though small ones can be far off."}, "notes": ["The gradients are for atoms at rest. Vzz is the tensor's principal value of largest size. A coupling is the size of eQVzz/h, for the isotope's tabulated quadrupole moment Q (Stone, IAEA, INDC(NDS)-0833, 2021, and for Bi arXiv:2503.19488). A site's number counts its element's sites in the structure's order. The gradients are calculated with harder PAW data than usual, which can change the gradients at elements other than Bi by about a tenth.", "Spin–orbit coupling is left out, which can move the gradients at and beside Bi. In our tests it moved some heavy elements' by next to nothing, and Bi's in Bi₂Se₃ by over half."], "caution": "Some of these results are doubtful; see the notes after them.", "values": {"sites": {"Ca1": {"Vzz_1e21_V_per_m2": 0.06, "asymmetry": 0.0, "isotope": "43Ca", "quadrupole_coupling_size_MHz": 0.062, "highest_NQR_line_MHz": 0.013}, "Ca2": {"Vzz_1e21_V_per_m2": 0.08, "asymmetry": 0.0, "isotope": "43Ca", "quadrupole_coupling_size_MHz": 0.075, "highest_NQR_line_MHz": 0.016}, "Cu": {"Vzz_1e21_V_per_m2": 5.26, "asymmetry": 0.0, "isotope": "63Cu", "quadrupole_coupling_size_MHz": 28.0, "highest_NQR_line_MHz": 14.0}, "Zn": {"Vzz_1e21_V_per_m2": 0.22, "asymmetry": 0.0, "isotope": "67Zn", "quadrupole_coupling_size_MHz": 0.635, "highest_NQR_line_MHz": 0.19}, "Bi1": {"Vzz_1e21_V_per_m2": -0.56, "asymmetry": 0.0, "Vzz_axis": "along c (towards a neighbouring Zn)", "isotope": "209Bi", "quadrupole_coupling_size_MHz": 5.76, "highest_NQR_line_MHz": 0.96}, "Bi2": {"Vzz_1e21_V_per_m2": -19.0, "asymmetry": 0.0, "Vzz_axis": "along c", "isotope": "209Bi", "quadrupole_coupling_size_MHz": 193, "highest_NQR_line_MHz": 32.2}}}, "structure": {"cell": {"a": 4.543, "c": 15.679}, "sites": [["Ca", "1a", 0, 0, 0], ["Ca", "2c", 0, 0, 0.2613], ["Cu", "2d", "1/3", "2/3", 0.1389], ["Zn", "2d", "1/3", "2/3", 0.5623], ["Bi", "2d", "1/3", "2/3", 0.3818], ["Bi", "2d", "1/3", "2/3", 0.8708]], "relaxed_in": "r²SCAN+rVV10", "starting_structure": "a calculated one from the Alexandria database"}, "ground_state": {"method": "r²SCAN+rVV10", "program": "dft", "energy_above_hull_meV_per_atom": 86, "magnetic_order": "none"}, "notes_on_the_results": {"notes": ["At Bi1, a coarser mesh of k-points changes the gradient by 12%.", "By Löwdin's projections, Bi1's p orbital along the axis of Vzz holds 1.49 electrons, and the two across it 1.47 each on average; Bi2's p orbital along the axis of Vzz holds 1.50 electrons, and the two across it 1.37 each on average. These counts move charge from anions to cations, so they compare only between sites with like neighbours, and to about 0.03 electron. In our tests an imbalance of under 0.2 electron followed the gradient poorly.", "At Ca1, Ca2, Cu and Zn, a coarser mesh of k-points may change the gradient by up to a quarter, or by 0.04 × 10²¹ V/m² where it is small."]}, "run_times": {"this_property": ["r²SCAN+rVV10 single point with electric field gradients, 2 runs (11 atoms, 800 eV cutoff): 37 s (450 k-points) and 58 s (784 k-points) on 16 vCPUs (Intel Xeon).", "r²SCAN+rVV10 single point (11 atoms, 450 k-points): 13 s on 16 vCPUs (AMD EPYC).", "Together these used 29 vCPU-minutes."]}}